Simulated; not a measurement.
{"formula": "C16H18ClNO2", "space_group": "P2_1", "property": "band gap", "method": {"name": "HSE06, without phonons or spin–orbit coupling, but for the values that name the coupling", "program": "dft", "known_error": "In our tests on crystals of molecules or rare-gas atoms, HSE06's gap was 2 to 4.6 eV narrower than our G₀W₀'s and 3.8 narrower than one measured band gap, though 0.3 above one edge of absorption."}, "notes": ["HSE06's band edges were sought on its k-mesh, at points where the ground state's bands lie at or near their edges, and where its own levels pointed to a narrower gap. So a place that symmetry doesn't fix is usually taken from those bands, and is only rough.", "Coordinates of k are in the reciprocal axes of the conventional cell."], "structure": {"cell": {"a": 8.845, "b": 5.913, "c": 13.637, "beta": 100.17}, "sites": [["C", "2a", 0.0043, 0, 0.2832], ["C", "2a", 0.0374, 0.6455, 0.7968], ["C", "2a", 0.0782, 0.3017, 0.7105], ["C", "2a", 0.094, 0.6767, 0.0406], ["C", "2a", 0.1602, 0.5926, 0.8726], ["C", "2a", 0.2033, 0.2502, 0.7842], ["C", "2a", 0.1882, 0.7452, 0.9623], ["C", "2a", 0.2277, 0.9344, 0.5452], ["C", "2a", 0.243, 0.3945, 0.8655], ["C", "2a", 0.2948, 0.1371, 0.5237], ["C", "2a", 0.3095, 0.784, 0.613], ["C", "2a", 0.4442, 0.1878, 0.5694], ["C", "2a", 0.4192, 0.2559, 0.1595], ["C", "2a", 0.4598, 0.8298, 0.6598], ["C", "2a", 0.4529, 0.1691, 0.2669], ["C", "2a", 0.4759, 0.5337, 0.3641], ["H", "2a", -0.0274, 0.6738, 0.0072], ["H", "2a", 0.0275, 0.2998, 0.1984], ["H", "2a", 0.0456, 0.1873, 0.6483], ["H", "2a", 0.102, 0.0405, 0.3403], ["H", "2a", 0.1113, 0.8934, 0.5097], ["H", "2a", 0.1107, 0.7972, 0.1023], ["H", "2a", 0.1286, 0.5081, 0.0688], ["H", "2a", 0.1586, 0.9177, 0.9374], ["H", "2a", 0.2322, 0.2579, 0.4719], ["H", "2a", 0.2702, 0.0981, 0.7794], ["H", "2a", 0.2568, 0.627, 0.6308], ["H", "2a", 0.3357, 0.3466, 0.9251], ["H", "2a", 0.3431, 0.1213, 0.2873], ["H", "2a", 0.3583, 0.8905, 0.0614], ["H", "2a", 0.3944, 0.6111, 0.0493], ["H", "2a", 0.4201, 0.8033, 0.9588], ["H", "2a", 0.4817, 0.5122, 0.7347], ["H", "2a", 0.4987, 0.344, 0.5533], ["O", "2a", 0.3208, 0.151, 0.099], ["O", "2a", 0.5039, 0.9222, 0.8636], ["N", "2a", 0.3527, 0.757, 0.0107], ["Cl", "2a", 0.2873, 0.5987, 0.3102]], "relaxed_in": "r²SCAN+rVV10", "starting_structure": "a measured one from the Crystallography Open Database"}, "values": {"band_gap_eV": 5.25, "gap_type": "direct", "valence_top_at": "near k = (0.1, 0, −0.43)", "conduction_bottom_at": "near k = (0.1, 0, −0.43)", "least_direct_gap_eV": 5.25, "band_gap_with_spin_orbit_eV": 5.25}, "ground_state": {"method": "r²SCAN+rVV10", "program": "dft", "energy_above_hull_meV_per_atom": 165, "band_gap_eV": 4.34, "magnetic_order": "none"}, "notes_on_the_results": {"notes": ["Spin–orbit coupling doesn't change the gap in r²SCAN on this structure, and so is taken not to change HSE06's.", "The remaining notes are on the crystal's structure and ground state.", "Its volume ends 8% smaller than in the measured structure from which it began. The calculation leaves out thermal and zero-point expansion."]}, "run_times": {"this_property": ["HSE06 single point with band energies (76 atoms, 8 k-points, bands at 5 k-points): 68 s on 16 vCPUs (Intel Xeon).", "r²SCAN single point, 2 runs (76 atoms): 30 s (18 k-points) and 37 s (72 k-points) on 16 vCPUs (Intel Xeon).", "r²SCAN single point with band energies, 3 runs (76 atoms, 18 k-points): from 28 s (bands at 20 k-points) to 62 s (bands at 48 k-points) on 16 vCPUs (Intel Xeon), summing to 2.1 min.", "r²SCAN+SOC single point with band energies (76 atoms, 18 k-points, with a search for the band edges over many further k-points): 7.1 min on 16 vCPUs (Intel Xeon).", "Together these used 3.0 vCPU-hours.", "Of these, the runs added for a study of the band edges with spin–orbit coupling (methods run: r²SCAN, r²SCAN+SOC) used 2.7 vCPU-hours.", "A calculation may also rest on runs that weren't added for it."]}}